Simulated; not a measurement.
{"formula": "Mg6InGa", "space_group": "P4/mmm", "property": "optical response and colour of a metal", "method": {"name": "r²SCAN", "program": "dft", "known_error": "In our tests on 21 metals, its reflectance near 633 nm missed the measured one by 4 percentage points in the median, but by 19 to 28 in copper, TiN and AuAl₂, and in an earlier test by 38 in VN."}, "notes": ["The spectrum is that of independent particles, without local fields or spin–orbit coupling. The free electrons' damping isn't calculated, but taken as 0.1 eV. The transitions between bands are smeared by 0.1 eV, and their lifetimes, which would smooth peaks and dips, are left out.", "A reflectance is a flat surface's at normal incidence, and the colour is that of its mirror reflection in daylight. They and ε are means over polarisations. The film is free-standing and has that mean ε, and the sunlight is AM1.5G. The sphere is far smaller than the wavelength, and a value for a range is a mean over photon energy. The dip is the lowest clear local minimum from 390 to 750 nm, and its place is only rough.", "The lowest plasmon is taken as the first energy at which ε₁ rises through zero with an ε₂ under 2, or under 5 if that zero is sharp. The strongest peak of energy loss can lie far higher. Over 8 eV ε₁ often grazes zero, so the plasmon can be many eV wide, and another zero could have counted. Its energy hasn't been tested against measurement."], "values": {"unscreened_plasma_energy_of_free_electrons_eV": 7.6, "least_unscreened_plasma_energy_over_polarisations_eV": 7.55, "polarisation_of_plasmon_and_onset": "none, as they are those of the mean ε", "lowest_plasmon_eV": 11.78, "interband_onset_eV": null, "reflectance_percent": {"450 nm": 81, "550 nm": 80, "633 nm": 83, "650 nm": 84}, "permittivity_at_633_nm": {"ε1": -29, "ε2": 17}, "dip_in_reflectance": {"wavelength_nm": 520, "reflectance_percent": 78}, "interband_ε2": {"0.5 eV": 55, "0.75 eV": 29, "1 eV": 41, "1.25 eV": 57, "1.5 eV": 36, "2 eV": 16, "3 eV": 7.1, "5 eV": 1.1}, "plasmonic_quality_−ε1/ε2_at_633_nm": 1.6, "colour_CIELAB": {"L*": 92, "a*": 3, "b*": 0, "C*": 3}, "sunlight_absorbed_by_an_opaque_piece_percent": 17, "daylight_through_a_10_nm_film_percent": 19, "width_of_hyperbolic_range_eV": 0.0, "absorption_of_a_small_sphere_in_water_um2_per_um3": {"400 to 700 nm": 7.7, "700 to 1350 nm": 1.9}, "mean_interband_ε2_from_800_to_2500_nm": 42}, "structure": {"cell": {"a": 4.392, "c": 8.772}, "sites": [["Mg", "1a", 0, 0, 0], ["Mg", "1b", 0, 0, 0.5], ["Mg", "4i", 0, 0.5, 0.259], ["In", "1c", 0.5, 0.5, 0], ["Ga", "1d", 0.5, 0.5, 0.5]], "relaxed_in": "r²SCAN", "starting_structure": "a calculated one from the Alexandria database"}, "ground_state": {"method": "r²SCAN", "program": "dft", "energy_above_hull_meV_per_atom": 21, "magnetic_order": "none"}, "notes_on_the_results": {"notes": ["The free electrons' plasma energy is 7.60 eV (7.6 across c and 7.5 along c). With the transitions between bands, the lowest plasmon lies at 11.78 eV, where the mean ε₁ rises through zero and ε₂, with the free electrons' part, is 0.08.", "Up to 8 eV, the mean ε₂ of the transitions between bands has a local peak of 59 at 1.2 eV. It is already over 1 at 0.3 eV, the lowest energy that is looked at, so no onset is given. A clear window, in which it stays under 1 just above the plasmon, is looked for only where the plasmon lies under 5 eV.", "The absorption of a small sphere of it in water has no strong, clear peak between 0.5 and 5 eV, but rises to 135 μm² per μm³ by 5 eV. The sphere's plasmon needs ε₁ near −3.5 and a small ε₂."]}, "run_times": {"this_property": ["r²SCAN single point with independent-particle optics (8 atoms, 384 k-points, 192-point k-mesh for the optics, 95 bands, k·p interpolation between the k-points): 64 s on 4 vCPUs (AMD EPYC)."]}}